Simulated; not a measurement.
{"film": "amorphous In–Ga–Zn oxide (In:Ga:Zn = 1:1:2)", "defect": "none", "method": "Plane-wave PAW DFT in VASP 6.6.1, with the potentials In_d, Ga_d_GW, Zn, O and H, at 450 eV, in a periodic amorphous cell of about 72 metal atoms, made self-consistent at the one k-point (¼, ¼, ¼). Each run begins with a rough one in PBEsol, which in a charged cell gives a BRMIX warning, as it starts from neutral atoms. Every run is a single point at a structure that r²SCAN relaxed in our DFT code, in a cell that a learned potential had quenched. r²SCAN and LAK are meta-GGAs, and HSE06 is a screened hybrid. A shift is a core electron's binding energy, as XPS sees it, less its element's mean in the perfect cell. An initial-state shift has no hole, and is that of the depth of r²SCAN's 1s level, for the metals too. A shift with the hole comes from the cost in total energy of taking an electron from one atom's O 1s, In 3d, Ga 2p or Zn 2p shell and out of the cell, while the valence electrons relax, without spin, and the atoms and the other core electrons are held. That cost less the 1s level's depth is set against its mean over eight O, or two atoms of that metal, drawn at random from the perfect cell, and the difference is added to the initial-state shift. So a cell's drawn atoms of one element have the same mean shift in every method, and the methods' agreement on the metals is partly by construction. The crystals were relaxed in r²SCAN in VASP, and then run likewise. In, Ga and Zn count as bonded to O within 2.65, 2.35 and 2.5 Å, and to H within 2.45, 2.2 and 2.25, and H to O within 1.3.", "film's_making": "The film is modelled by 8 cubic, periodic and stoichiometric cells of 162 atoms, with no surface and no hydrogen of their own. A learned potential cooled each from a melt, at 30 K/ps from 1,900 to 700 K, at no pressure. Most compositions were cooled more slowly, but those like this one then tend to crystallise. r²SCAN relaxed the cells to zero pressure, though a cube keeps a shear stress of about 1 GPa, and aged them: it put a vacancy (neutral, and +2) or a proton at each O, or a hydride beside each metal atom, relaxed, undid that and relaxed again, and kept any form that was over 0.04 eV lower with no O–O or metal–metal bond. A wider search can still find lower ones. A sputtered or ALD film isn't made so, and its structure may differ.", "known_errors": "An initial-state shift can have the wrong sign beside a defect: in our first 450 or so defects, r²SCAN's hole added 0.4 to 1.0 eV at a hydroxyl, and took 0.3 to 1.0 eV from a metal with trapped electrons, 0.2 ± 0.1 from a hydride's metal and 0.1 ± 0.2 from an O beside a vacancy. Beside a charged defect that was alone, with no free carriers, the shifts would be roughly 0.2 eV higher for each positive charge and lower for each negative one, which can be 100% of them, and that isn't added. The few drawn atoms leave the zero of the shifts with a hole unsure by about 0.04 eV, or 8% of a shift of 0.5 eV. In five defects' cells, a cutoff of 600 eV or four k-points moved r²SCAN's shifts by at most 0.01 eV, or 2% of their mean size. Between gases, such shifts were within about 5% of those of PySCF with all electrons, though each metal had only two or three gases. No larger cell was tried, and no second code has repeated a film.", "lab_check": "Against hydroxyls' measured O 1s shifts in eight crystalline hydroxides and oxyhydroxides, r²SCAN's were 14% (0.16 eV) off on average, mostly too small, which passes our bar of 25%. LAK's and HSE06's were 12% off. In amorphous InGaZnO₄, ZnGa₂O₄ and ZnAl₂O₄, seven separations of O 1s from a metal's line, less the same in that metal's own oxide, were 92% (0.23 eV) off in r²SCAN, which misses that bar, though the sources themselves scatter by 0.1 to 0.3 eV. The shifts of metal–metal bonds in GaSe and InSe had the right sign and were 33% too small, but are too few for a test. No shift at a vacancy or a hydride was checked.", "series": "XPS shifts: perfect cells of amorphous In–Ga–Zn oxide (In:Ga:Zn = 1:1:2)", "cell": {"name": "cell 7", "atoms": "In18 Ga18 Zn36 O90", "side_Å": 12.91, "film's_density_g/cm³": 5.67}, "atoms": [{"line": "In 3d of atom 5", "neighbours": "O at 2.11, 2.12, 2.14, 2.18, 2.19 and 2.30 Å; nearest metal In at 3.08 Å", "initial-state_shift_in_r²SCAN_eV": -0.49, "shift_with_the_hole_eV": {"r²SCAN": -0.48, "LAK": -0.49, "HSE06": -0.48}}, {"line": "In 3d of atom 10", "neighbours": "O at 2.07, 2.08, 2.11, 2.22, 2.32 and 2.39 Å; nearest metal Ga at 2.98 Å", "initial-state_shift_in_r²SCAN_eV": -0.28, "shift_with_the_hole_eV": {"r²SCAN": -0.29, "LAK": -0.28, "HSE06": -0.29}}, {"line": "Ga 2p of atom 18", "neighbours": "O at 1.82, 1.85, 1.85 and 1.87 Å; nearest metal Ga at 3.06 Å", "initial-state_shift_in_r²SCAN_eV": -0.01, "shift_with_the_hole_eV": {"r²SCAN": -0.02, "LAK": -0.01, "HSE06": -0.01}}, {"line": "Ga 2p of atom 22", "neighbours": "O at 1.82, 1.82, 1.86 and 1.88 Å; nearest metal In at 2.95 Å", "initial-state_shift_in_r²SCAN_eV": -0.14, "shift_with_the_hole_eV": {"r²SCAN": -0.13, "LAK": -0.14, "HSE06": -0.14}}, {"line": "Zn 2p of atom 40", "neighbours": "O at 1.94, 1.96, 2.06 and 2.14 Å; nearest metal Zn at 2.86 Å", "initial-state_shift_in_r²SCAN_eV": 0.14, "shift_with_the_hole_eV": {"r²SCAN": 0.21, "LAK": 0.21, "HSE06": 0.24}}, {"line": "Zn 2p of atom 42", "neighbours": "O at 1.91, 1.97, 1.98 and 2.06 Å; nearest metal Zn at 2.89 Å", "initial-state_shift_in_r²SCAN_eV": -0.31, "shift_with_the_hole_eV": {"r²SCAN": -0.38, "LAK": -0.38, "HSE06": -0.4}}, {"line": "O 1s of atom 88", "neighbours_(and_how_many_O_each_metal_has)": "Ga at 1.86 Å (4 O), Zn at 1.95 Å (4 O), Zn at 1.97 Å (4 O), Zn at 2.00 Å (4 O)", "initial-state_shift_in_r²SCAN_eV": 0.2, "shift_with_the_hole_eV": {"r²SCAN": 0.38, "LAK": 0.34, "HSE06": 0.36}}, {"line": "O 1s of atom 107", "neighbours_(and_how_many_O_each_metal_has)": "Ga at 1.84 Å (4 O), Ga at 1.88 Å (4 O), Zn at 1.95 Å (4 O)", "initial-state_shift_in_r²SCAN_eV": 0.23, "shift_with_the_hole_eV": {"r²SCAN": 0.45, "LAK": 0.47, "HSE06": 0.47}}, {"line": "O 1s of atom 112", "neighbours_(and_how_many_O_each_metal_has)": "Zn at 1.91 Å (4 O), Zn at 1.93 Å (4 O), In at 2.06 Å (5 O)", "initial-state_shift_in_r²SCAN_eV": -0.25, "shift_with_the_hole_eV": {"r²SCAN": -0.39, "LAK": -0.38, "HSE06": -0.41}}, {"line": "O 1s of atom 115", "neighbours_(and_how_many_O_each_metal_has)": "Ga at 1.86 Å (4 O), Zn at 1.94 Å (4 O), Zn at 2.01 Å (4 O), In at 2.32 Å (6 O)", "initial-state_shift_in_r²SCAN_eV": 0.3, "shift_with_the_hole_eV": {"r²SCAN": 0.38, "LAK": 0.4, "HSE06": 0.38}}, {"line": "O 1s of atom 119", "neighbours_(and_how_many_O_each_metal_has)": "Ga at 1.86 Å (4 O), Zn at 1.97 Å (4 O), Zn at 2.10 Å (4 O), In at 2.39 Å (6 O)", "initial-state_shift_in_r²SCAN_eV": 0.48, "shift_with_the_hole_eV": {"r²SCAN": 0.45, "LAK": 0.46, "HSE06": 0.46}}, {"line": "O 1s of atom 123", "neighbours_(and_how_many_O_each_metal_has)": "Zn at 1.90 Å (4 O), Zn at 2.02 Å (4 O), In at 2.11 Å (6 O), In at 2.20 Å (6 O)", "initial-state_shift_in_r²SCAN_eV": -0.09, "shift_with_the_hole_eV": {"r²SCAN": -0.13, "LAK": -0.13, "HSE06": -0.13}}, {"line": "O 1s of atom 132", "neighbours_(and_how_many_O_each_metal_has)": "Ga at 1.96 Å (5 O), Zn at 2.08 Å (5 O), In at 2.15 Å (6 O), In at 2.18 Å (5 O)", "initial-state_shift_in_r²SCAN_eV": -0.25, "shift_with_the_hole_eV": {"r²SCAN": -0.36, "LAK": -0.36, "HSE06": -0.35}}, {"line": "O 1s of atom 142", "neighbours_(and_how_many_O_each_metal_has)": "Zn at 1.95 Å (4 O), In at 2.12 Å (6 O), In at 2.14 Å (5 O), In at 2.29 Å (6 O)", "initial-state_shift_in_r²SCAN_eV": -0.12, "shift_with_the_hole_eV": {"r²SCAN": -0.27, "LAK": -0.29, "HSE06": -0.27}}], "initial-state_shifts_of_all_its_atoms_in_r²SCAN_eV": {"In": {"atoms": 18, "standard_deviation": 0.29, "least": -0.49, "most": 0.64, "mean_by_neighbours,_where_three_or_more_have_them": {"the 6 with 5 O": 0.16, "the 11 with 6 O": -0.12}}, "Ga": {"atoms": 18, "standard_deviation": 0.22, "least": -0.56, "most": 0.36, "mean_by_neighbours,_where_three_or_more_have_them": {"the 17 with 4 O": -0.01}}, "Zn": {"atoms": 36, "standard_deviation": 0.25, "least": -0.47, "most": 0.69, "mean_by_neighbours,_where_three_or_more_have_them": {"the 33 with 4 O": -0.03}}, "O": {"atoms": 90, "standard_deviation": 0.35, "least": -0.83, "most": 0.88, "mean_by_neighbours,_where_three_or_more_have_them": {"the 5 with Ga2Zn": 0.24, "the 7 with GaZn2": -0.17, "the 8 with GaZn3": 0.2, "the 4 with In2Ga": 0.01, "the 5 with In2GaZn": 0.12, "the 9 with In2Zn2": -0.07, "the 3 with InGa2": 0.46, "the 14 with InGaZn": -0.04, "the 7 with InGaZn2": 0.2, "the 9 with InZn3": -0.05}}}, "mean_binding_energy_of_O_1s_less_a_metal_line's,_less_the_same_in_its_crystalline_oxide_eV": {"In 3d, against In₂O₃": {"r²SCAN": 0.12, "LAK": 0.11, "HSE06": 0.11}, "Ga 2p, against β-Ga₂O₃": {"r²SCAN": -0.3, "LAK": -0.28, "HSE06": -0.31}, "Zn 2p, against ZnO": {"r²SCAN": -0.34, "LAK": -0.34, "HSE06": -0.3}}, "mean_seconds_for_one_hole_on_16_vCPUs,_with_the_last_two_starting_from_r²SCAN's_orbitals": {"the start in PBEsol": 243, "r²SCAN": 404, "LAK": 497, "HSE06": 2606}, "run_times": ["r²SCAN ground state, with core levels and field gradients, in VASP (162 atoms): 710 s on 16 vCPUs (AMD EPYC).", "single points with a core hole in r²SCAN, then LAK, then HSE06, in VASP, 14 runs (162 atoms): 2,836 to 5,605 s each on 16 vCPUs (AMD EPYC, Intel Xeon).", "LAK ground state, with core levels and field gradients, in VASP (162 atoms): 796 s on 16 vCPUs (AMD EPYC).", "HSE06 ground state, with core levels and field gradients, in VASP (162 atoms): 3,579 s on 16 vCPUs (AMD EPYC)."]}